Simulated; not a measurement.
{"fragment": "CH2CHCCH", "formula": "C4H4", "face": "CoSi₂(110)", "about": "Part of a network of reactions for the thermal atomic layer deposition of CoSi2 on itself. The slab was cut from the crystal at rev-vdW-DF2's lattice (a = 5.349 Å), and is 7.6 Å thick, with its lowest 60% of atoms held and Co and Si outermost. In rev-vdW-DF2 its surface energy is 16% above that of the lowest face that was tried, (111), at chemical potentials midway between those of the film's equilibria with its two neighbouring solids. In rev-vdW-DF2's tests of this slab with Cl, CO and an adatom, a finer k-mesh than the energies' moved an energy of adsorption by up to 0.03 eV (1.8%), a wider cell (where the site was the same) by 0.02 eV (1.3%), and more held layers by 0.03 eV (1.8%), where the percentages are of those energies' mean size.", "method": "Plane-wave PAW DFT. rev-vdW-DF2 made the structures and vibrations, from starts that learned potentials proposed, and r²SCAN+rVV10, optB88-vdW and RPBE are single points on those structures. optB88-vdW is close kin to rev-vdW-DF2, so their agreement shows little, and RPBE has no dispersion, so it binds large fragments too weakly. A star marks what is adsorbed. Each fragment is alone in its cell on a clean face, where a film that grows is crowded and rough. Energies are electronic, with no zero-point energy unless they say so. The slab is Co30Si60, with its lowest 54 atoms held, in a cell of 1.21 nm² by 25 Å, with a dipole correction. Its k-mesh is 2×2 shifted for structures and 3×3 shifted for energies, which are extrapolated from a Gaussian smearing of 0.2 eV. Each energy had a search for lower electronic states. rev-vdW-DF2's also tested for a magnet, and the other methods have spin only where it found one. Free molecules and solids were relaxed in rev-vdW-DF2 too, in cells and meshes of their own, and each method has one cutoff for them and the slab. Atoms count as bonded within 1.22 times the sum of their covalent radii plus 0.1 Å, and hollows of different stacking aren't told apart. Wavenumbers are with the slab held still, so by the reduced mass the stretch of a bond to one of its atoms is too low, by up to about half where that atom is much the lighter.", "search": "The learned potential PET-MAD relaxed 112 starts, which were made by docking it at random sites. It then tried 64 changes to the lowest. Another learned potential relaxed 144 more starts. DFT relaxed 5 of the proposed structures.", "known_errors": ["Against 9 binding energies of H, O and small molecules on Ru, Rh and Ir, derived from measurements, the mean absolute error was 0.33 eV (29% of the mean size) in rev-vdW-DF2, 0.49 (43%) in r²SCAN+rVV10, 0.33 (29%) in optB88-vdW and 0.29 (25%) in RPBE. In rev-vdW-DF2, all of them were too strong. RPBE's error is mostly that of NH₃ and two alkanes, which it binds too weakly or not at all. In rev-vdW-DF2, 7 differences between them of over 0.2 eV (0.61 on average) were 25% off, and 100% had the right sign. So rev-vdW-DF2 missed our pass mark (0.2 eV and 25%, with differences under 50% off and 85% right in sign). Trends between faces are barely tested. No measured case had a halogen, a precursor or a large ligand, or was on Mo or a compound.", "A random 75 early fragments were searched again, about three times as hard and from another seed. In rev-vdW-DF2 that found a state over 0.1 eV lower (3% of a mean formation energy) in 6 of them, by at most 0.8 eV. The larger ones among them had had about 50 to 65 starts on PET-MAD, where later ones have 112."], "first_starts_that_became_something_else_on_PET-MAD": {"CH2CHC* + CH*": 1}, "adsorption_energy_eV": {"reaction": "CH2CHCCH(g) → CH2CHCCH*", "rev-vdW-DF2": -2.78, "r²SCAN+rVV10": -3.09, "optB88-vdW": -2.73, "RPBE": -1.72, "range": "1.37 eV, 53% of their mean size (0.36 eV without RPBE)", "signs": "agree"}, "formation_energy_eV": {"reaction": "4 CH4(g) → CH2CHCCH* + 6 H2(g)", "rev-vdW-DF2": 4.12, "r²SCAN+rVV10": 4.54, "optB88-vdW": 4.07, "RPBE": 5.4, "range": "1.33 eV, 29% of their mean size (0.47 eV without RPBE)", "signs": "agree"}, "desorption": {"about": "Whole, by detailed balance with an ideal gas, assuming that every collision sticks with no barrier, on 15 sites a nm². It may react sooner. The adsorbate's atoms vibrate harmonically on a rigid slab, with imaginary modes and those under 50 cm⁻¹ raised to that, which understates the entropy of what is loosely bound.", "°C": [200, 300, 400], "rev-vdW-DF2_zero_point_change_on_adsorbing_eV": 0.07, "free_energy_of_adsorption_at_10_Pa_eV": {"rev-vdW-DF2": [-1.3, -0.99, -0.69], "r²SCAN+rVV10": [-1.61, -1.3, -1.0], "optB88-vdW": [-1.25, -0.94, -0.64], "RPBE": [-0.24, 0.07, 0.37]}, "log10_rate_constant_per_s": {"rev-vdW-DF2": [-9.8, -4.7, -1.2], "r²SCAN+rVV10": [-13.1, -7.4, -3.5], "optB88-vdW": [-9.2, -4.3, -0.8], "RPBE": [1.5, 4.6, 6.7], "range": [14.6, 12.0, 10.2], "range_without_RPBE": [3.9, 3.1, 2.7]}}, "in_rev-vdW-DF2": {"bonded": "C to 1 Si (×2); C to 1 Co (×2)", "bonds_to_the_slab_Å": {"C1–Si(s)": [1.86], "C3–Si(s)": [1.89], "C4–Co(s)": [2.15], "C6–Co(s)": [2.1]}, "own_bonds_Å": {"C1–H2": 1.1, "C1–C3": 1.39, "C3–C4": 1.45, "C4–H5": 1.1, "C4–C6": 1.41, "C6–H7": 1.09, "C6–H8": 1.09}, "bader_charge_e": -1.51, "bader_charges_e": {"C1": -0.76, "H2": 0.04, "C3": -0.66, "C4": -0.1, "H5": 0.04, "C6": -0.14, "H7": 0.03, "H8": 0.04}, "work_function_eV": {"clean": 5.09, "with_it": 4.69}, "d_band_centre_of_the_bonded_atoms_when_clean_eV": -1.17, "largest_move_of_a_slab_atom_Å": 0.32, "wavenumbers_cm-1": "131 145 209 283 345 429 460 520 651 715 759 874 916 935 1077 1162 1187 1294 1386 1450 3000 3007 3015 3102", "poses_and_their_eV_above_it_on_the_structures_mesh": [["C to 1 Si (×2); C to 1 Co (×2)", 0.0], ["C to 1 Co and 1 Si (×2)", 0.17], ["C to 1 Co and 1 Si (×2); C to 1 Si (×2)", 0.25]], "structure_Å": "C1 0.00 0.00 1.46; H2 0.67 -0.24 2.30; C3 -1.30 -0.49 1.41; C4 -1.84 -1.64 2.09; H5 -1.13 -2.33 2.57; C6 -3.23 -1.86 2.26; H7 -3.89 -0.99 2.38; H8 -3.55 -2.74 2.82; Si(s) 0.49 1.01 -0.02; Si(s) -2.29 0.16 -0.06; Co(s) -2.77 -2.28 0.26"}, "run_times": ["a search for a fragment's poses with the learned potential PET-MAD (98 atoms): 913 s on 16 vCPUs (AMD EPYC).", "relaxations with a learned potential, and not DFT (98 atoms): 18 s on one shared H100.", "rev-vdW-DF2 relaxation of a slab, 6 runs (90 to 98 atoms): 25 to 412 s each on 16 vCPUs (AMD EPYC, Intel Xeon).", "rev-vdW-DF2 single point on a slab, with a search for lower electronic states, 3 runs (90 to 98 atoms): 59 to 470 s each on 16 vCPUs (AMD EPYC, Intel Xeon).", "r²SCAN+rVV10 single point on a slab, with a search for lower electronic states, 2 runs (90 to 98 atoms): 132 to 529 s each on 16 vCPUs (AMD EPYC, Intel Xeon).", "optB88-vdW single point on a slab, with a search for lower electronic states, 2 runs (90 to 98 atoms): 68 to 154 s each on 16 vCPUs (AMD EPYC, Intel Xeon).", "RPBE single point on a slab, with a search for lower electronic states, 2 runs (90 to 98 atoms): 38 to 61 s each on 16 vCPUs (AMD EPYC, Intel Xeon).", "rev-vdW-DF2 force constants of an adsorbate by finite differences in the DFT code, 2 runs (98 atoms): 291 to 478 s each on 16 vCPUs (AMD EPYC)."]}